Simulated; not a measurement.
{"formula": "C2H8Cl2N4O2Zn", "space_group": "P-1", "property": "electric field gradients and quadrupole couplings", "method": {"name": "r²SCAN+rVV10", "program": "dft", "known_error": "In our tests on 74 crystals, 83 quadrupole couplings of various elements lay typically 10% from the measured ones, and within 25% four times in five, though small ones can be far off."}, "notes": ["The gradients are for atoms at rest. Vzz is the tensor's principal value of largest size. A coupling is the size of eQVzz/h, for the isotope's tabulated quadrupole moment Q (Stone, IAEA, INDC(NDS)-0833, 2021). A site's number counts its element's sites in the structure's order.", "Our tests had no ²H, and no ¹⁴N in a molecule. Where water or a CH₃, NH₃ or NH₄ group turns, a measured coupling is an average, and can be far smaller.", "The remaining notes are on the crystal's structure and ground state.", "In a crystal of molecules, the gap in r²SCAN+rVV10 was typically 35 to 45% narrower than by G₀W₀ in our tests."], "values": {"sites": {"Zn": {"Vzz_1e21_V_per_m2": 2.28, "asymmetry": 0.4, "isotope": "67Zn", "quadrupole_coupling_size_MHz": 6.72, "highest_NQR_line_MHz": 1.96}, "C1": {"Vzz_1e21_V_per_m2": 2.81, "asymmetry": 0.26}, "C2": {"Vzz_1e21_V_per_m2": 2.71, "asymmetry": 0.2}, "O1": {"Vzz_1e21_V_per_m2": 13.1, "asymmetry": 0.53, "isotope": "17O", "quadrupole_coupling_size_MHz": 8.13, "highest_NQR_line_MHz": 2.32}, "O2": {"Vzz_1e21_V_per_m2": 13.4, "asymmetry": 0.51, "isotope": "17O", "quadrupole_coupling_size_MHz": 8.31, "highest_NQR_line_MHz": 2.38}, "N1": {"Vzz_1e21_V_per_m2": -8.45, "asymmetry": 0.25, "isotope": "14N", "quadrupole_coupling_size_MHz": 4.18, "highest_NQR_line_MHz": 3.39}, "N2": {"Vzz_1e21_V_per_m2": -7.87, "asymmetry": 0.29, "isotope": "14N", "quadrupole_coupling_size_MHz": 3.89, "highest_NQR_line_MHz": 3.2}, "N3": {"Vzz_1e21_V_per_m2": -8.34, "asymmetry": 0.25, "isotope": "14N", "quadrupole_coupling_size_MHz": 4.12, "highest_NQR_line_MHz": 3.35}, "N4": {"Vzz_1e21_V_per_m2": -8.21, "asymmetry": 0.26, "isotope": "14N", "quadrupole_coupling_size_MHz": 4.06, "highest_NQR_line_MHz": 3.3}, "H1": {"Vzz_1e21_V_per_m2": 3.57, "asymmetry": 0.17, "isotope": "2H", "quadrupole_coupling_size_MHz": 0.247, "highest_NQR_line_MHz": 0.195}, "H2": {"Vzz_1e21_V_per_m2": 3.27, "asymmetry": 0.21, "isotope": "2H", "quadrupole_coupling_size_MHz": 0.226, "highest_NQR_line_MHz": 0.181}, "H3": {"Vzz_1e21_V_per_m2": 3.58, "asymmetry": 0.17, "isotope": "2H", "quadrupole_coupling_size_MHz": 0.247, "highest_NQR_line_MHz": 0.196}, "H4": {"Vzz_1e21_V_per_m2": 3.55, "asymmetry": 0.17, "isotope": "2H", "quadrupole_coupling_size_MHz": 0.245, "highest_NQR_line_MHz": 0.194}, "H5": {"Vzz_1e21_V_per_m2": 3.48, "asymmetry": 0.17, "isotope": "2H", "quadrupole_coupling_size_MHz": 0.241, "highest_NQR_line_MHz": 0.191}, "H6": {"Vzz_1e21_V_per_m2": 3.51, "asymmetry": 0.19, "isotope": "2H", "quadrupole_coupling_size_MHz": 0.242, "highest_NQR_line_MHz": 0.193}, "H7": {"Vzz_1e21_V_per_m2": 3.56, "asymmetry": 0.18, "isotope": "2H", "quadrupole_coupling_size_MHz": 0.246, "highest_NQR_line_MHz": 0.196}, "H8": {"Vzz_1e21_V_per_m2": 3.47, "asymmetry": 0.19, "isotope": "2H", "quadrupole_coupling_size_MHz": 0.24, "highest_NQR_line_MHz": 0.191}, "Cl1": {"Vzz_1e21_V_per_m2": 10.6, "asymmetry": 0.18, "Vzz_axis": "towards a neighbouring Zn", "isotope": "35Cl", "quadrupole_coupling_size_MHz": 20.9, "highest_NQR_line_MHz": 10.5}, "Cl2": {"Vzz_1e21_V_per_m2": 9.99, "asymmetry": 0.17, "Vzz_axis": "towards a neighbouring Zn", "isotope": "35Cl", "quadrupole_coupling_size_MHz": 19.7, "highest_NQR_line_MHz": 9.91}}}, "structure": {"cell": {"a": 6.121, "b": 6.697, "c": 11.218, "alpha": 88.82, "beta": 77.74, "gamma": 67.78}, "sites": [["Zn", "2i", 0.0223, 0.1561, 0.257], ["C", "2i", 0.3108, 0.3045, 0.0673], ["C", "2i", 0.4351, 0.482, 0.654], ["O", "2i", 0.1009, 0.3548, 0.1369], ["O", "2i", 0.3239, 0.6802, 0.6902], ["N", "2i", 0.3248, 0.3415, 0.6676], ["N", "2i", 0.3332, 0.3765, 0.9558], ["N", "2i", 0.3301, 0.5885, 0.3992], ["N", "2i", 0.4903, 0.8225, 0.8957], ["H", "2i", 0.1559, 0.3841, 0.7198], ["H", "2i", 0.1823, 0.4572, 0.9237], ["H", "2i", 0.2315, 0.7451, 0.4277], ["H", "2i", 0.2542, 0.4775, 0.4156], ["H", "2i", 0.3251, 0.8539, 0.9505], ["H", "2i", 0.4207, 0.1834, 0.6409], ["H", "2i", 0.5016, 0.1678, 0.1951], ["H", "2i", 0.4992, 0.3317, 0.8996], ["Cl", "2i", 0.0686, 0.8564, 0.1561], ["Cl", "2i", 0.2078, 0.133, 0.4114]], "relaxed_in": "r²SCAN+rVV10", "starting_structure": "a calculated one from the Materials Project"}, "ground_state": {"method": "r²SCAN+rVV10", "program": "dft", "energy_above_hull_meV_per_atom": 25, "magnetic_order": "none"}, "notes_on_the_results": {"notes": ["By Löwdin's projections, Cl1's p orbital along the axis of Vzz holds 1.81 electrons, and the two across it 1.94 each on average; Cl2's p orbital along the axis of Vzz holds 1.81 electrons, and the two across it 1.93 each on average. These counts move charge from anions to cations, so they compare only between sites with like neighbours, and to about 0.03 electron. In our tests an imbalance of under 0.2 electron followed the gradient poorly."]}, "run_times": {"this_property": ["r²SCAN+rVV10 single point with electric field gradients (38 atoms, 108 k-points): 19 s on 16 vCPUs (AMD EPYC).", "r²SCAN+rVV10 single point (38 atoms, 108 k-points): 36 s on 16 vCPUs (AMD EPYC).", "Together these used 15 vCPU-minutes."]}}